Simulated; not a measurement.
{"formula": "Ag2Ti4O9", "space_group": "C2/m", "property": "point defect", "of": {"defect": "Al on Ti's site", "site": ["Ti", "4i", 0.3017, 0, 0.6086]}, "method": {"name": "HSE06 supercell at one k-point, with the atoms held where r²SCAN left them after a search in PBEsol, and corrected for its size", "program": "VASP 6.6.1, with our DFT code for the band gap and the permittivities, and pydefect 0.10.1 for the correction", "known_error": "Only two deep acceptors' levels were checked, which were 0.06 and 0.13 eV deeper than measured; it binds localised holes less deeply than our study in r²SCAN, by up to 2 eV in the widest gaps."}, "notes": ["Only the nearest neighbours are listed, so longer bonds may be left out.", "In such a compound of Ti, HSE06's gap may be too wide as well as too narrow, and the levels' depths err with it.", "The remaining notes are on the crystal's structure and ground state.", "r²SCAN puts Cu's and Ag's filled d levels too high, so such a compound's gap is typically 0.8 to 1.5 eV too narrow, and can close."], "caution": "Some of these results are doubtful; see the notes after them.", "structure": {"cell": {"a": 17.57, "b": 3.721, "c": 12.132, "beta": 110.14}, "sites": [["Ag", "4i", 0.0187, 0, 0.3801], ["Ag", "4i", 0.0597, 0, 0.1585], ["Ti", "4i", 0.2564, 0, 0.8363], ["Ti", "4i", 0.3017, 0, 0.6086], ["Ti", "4i", 0.3454, 0, 0.3821], ["Ti", "4i", 0.3853, 0, 0.1445], ["O", "4i", 0.1439, 0, 0.8436], ["O", "4i", 0.1873, 0, 0.6332], ["O", "4i", 0.229, 0, 0.4209], ["O", "4i", 0.2709, 0, 0.2057], ["O", "4i", 0.3188, 0, 0.9817], ["O", "4i", 0.3437, 0, 0.7665], ["O", "4i", 0.3881, 0, 0.5509], ["O", "4i", 0.4306, 0, 0.3354], ["O", "4i", 0.4813, 0, 0.1366]], "relaxed_in": "r²SCAN", "starting_structure": "a calculated one from the Materials Cloud three-dimensional crystals database, as copied in the data set Massive Atomic Diversity"}, "values": {"host_band_gap_eV": 3.17, "stable_charges": [0, -1], "further_charges_may_be_stable": true, "transition_levels": [{"charges": "0/-1", "above_valence_band_eV": 0.5, "below_conduction_band_eV": 2.67}]}, "ground_state": {"method": "r²SCAN", "program": "our DFT code", "energy_above_hull_meV_per_atom": 20, "magnetic_order": "none"}, "notes_on_the_results": {"notes": ["Charges from +1 to −1 were calculated, in a supercell of 90 atoms whose images lie 10.4 Å apart. There, at one mean-value k-point, away from Γ, VASP relaxed eight defect structures with PBEsol, and then, with r²SCAN, the best at each charge that the defect held. A relaxation stops, often at its first step in the second functional, once it is predicted to gain under 4 meV more in the first or 8 meV in the second, and that gain is counted. One that runs out of steps may have up to 50 meV left. The size correction (after Kumagai and Oba) uses a static permittivity of 14 to 24 by axis. Of three sites it is on the one that is lowest at a charge of −1, by 0.11 and 1.01 eV in PBEsol. Its other charges were started only there, and on another site its levels may differ. Of the four sites that Ti has, only three were calculated.", "VASP then ran HSE06 on two of the defect's structures and on the perfect cell, with the atoms held. Those are the states that were stable in r²SCAN or might become so, and the hybrid hasn't tested any other charge. The valence-band top is the perfect cell's highest level, moved by r²SCAN's step from its k-point to the true top, and the gap of 3.2 eV is HSE06's by our DFT code.", "As the Fermi level rises through the gap, the defect's charge goes from 0 to −1. (0/−1) lies 0.50 eV above the valence-band top and 2.67 eV below the conduction-band bottom. No positive state was found to be stable in the gap (but no starting structure put a second hole into the first one's distortion).", "Counting from the valence-band top, the study from r²SCAN's energies, in the same gap, has (0/−1) at 0.78 eV. That study's energy at a charge of 0 isn't plain r²SCAN's, whose self-interaction tends to spread a carrier. The trapped hole's energy is taken from its orbital, as calculated in the same structure without that carrier.", "At a charge of −1, it has 6 O at 1.82 to 2.03 Å, where Ti had 6 O at 1.80 to 2.19 Å. At a charge of 0, with one unpaired electron and 46% of the atoms' spin on one Ag, it has 6 O at 1.85 to 2.02 Å, where Ti had 6 O at 1.80 to 2.19 Å.", "At a charge of 0, HSE06 leaves a force of 0.7 eV/Å, net of any in the perfect cell, on an atom, so that state might gain up to some tenths of an eV by relaxing. With self-interaction taken out, the study in r²SCAN traps a hole 0.78 eV from the valence-band top, at a charge of 0. Methods can differ by half an eV or more on such a carrier, even on one structure."]}, "run_times": {"this_property": ["Our DFT code, r²SCAN single point (30 atoms, 36 k-points): 19 s on 4 vCPUs (Intel Xeon).", "Our DFT code, HSE06 single point with band energies (30 atoms, 36 k-points, bands at 2 k-points): 6.9 min on 16 vCPUs (Intel Xeon).", "Our DFT code, r²SCAN single point with band energies (30 atoms, 60 k-points, bands at 4 k-points): 11 s on 16 vCPUs (Intel Xeon).", "Our DFT code, r²SCAN DFPT Γ-point phonons, permittivity and Born charges with their ground state (30 atoms, 60 k-points, 80-point k-mesh for the field's response in a reduced basis): 2.3 h on 16 vCPUs (AMD EPYC).", "pydefect, finite-size charge corrections, 17 runs: 2 to 4 s each on 4 vCPUs, summing to 41 s.", "Its runs, timed or not, include those on the perfect crystal, and the semilocal search for the defect's structures."]}}